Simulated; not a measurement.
{"formula": "CaAu3Ga4", "space_group": "P4/mmm", "property": "relaxed structure and formation energy", "method": {"name": "r²SCAN", "program": "our DFT code", "known_error": "On alloys and other crystals with few anions or none in our tests, it missed measured formation enthalpies by 0.05 eV per atom and volumes by 1.5% on average. Its competing phases and elements may have used any of our builds. Put on one zero, their energies agreed within 0.13 meV per atom in nine of ten, but about one magnetic run in fifty ended in another state."}, "notes": ["A learned potential took the relaxation's first steps, and DFT finished it. No distortion of lower symmetry was looked for, except any that an order of spins or orbitals brings, so the crystal may be unstable against one.", "The values with spin–orbit coupling rest on a further run, with no atom moved. All the others leave it out. In our tests on six compounds, our DFT code and VASP differed by 0.01 eV per atom on average in the coupling's effect on the formation energy.", "The hull is built from a list of measured and predicted phases of these elements, in the same method. Most of those were relaxed by a learned potential and then loosely by DFT, which in a few left the potential's cell as it was.", "In our tests the cohesive energies of 22 transition metals missed by 0.4 eV per atom on average, and a compound carries its elements' errors in proportion.", "The states at the Fermi level are averaged over about 0.1 eV.", "A label such as Au1 counts that element's sites, in the structure's order.", "The formation energy is relative to fcc Ca, fcc Au and α-Ga.", "Our list of phases has no other structure of this formula, so none was compared."], "structure": {"cell": {"a": 4.24, "c": 8.86}, "sites": [["Ca", "1a", 0, 0, 0], ["Au", "1b", 0, 0, 0.5], ["Au", "2h", 0.5, 0.5, 0.1538], ["Ga", "4i", 0, 0.5, 0.3245]], "relaxed_in": "r²SCAN", "before_relaxation": {"source": "a calculated one from the Alexandria database", "space_group": "P4/mmm", "cell": {"a": 4.253, "c": 9.17}, "sites": [["Ca", "1a", 0, 0, 0], ["Au", "1b", 0, 0, 0.5], ["Au", "2h", 0.5, 0.5, 0.1501], ["Ga", "4i", 0, 0.5, 0.3233]]}}, "values": {"formation_energy_eV_per_atom": -0.454, "energy_above_hull_meV_per_atom": 9, "cohesive_energy_eV_per_atom": 3.42, "band_gap_eV": 0.0, "states_at_fermi_level_per_eV_per_atom": 0.34, "unenhanced_sommerfeld_coefficient_mJ_per_K2_per_mol_of_atoms": 0.79, "density_g_per_cm3": 9.48, "volume_Å3_per_atom": 19.91, "magnetic_order": "none", "formation_energy_with_spin_orbit_eV_per_atom": -0.478, "band_gap_with_spin_orbit_eV": 0.0, "states_at_fermi_level_with_spin_orbit_per_eV_per_atom": 0.34, "dimensions_of_bonding": 3, "is_polar": false, "nearest_neighbours_Å": {"Au–Ga": 2.6, "Ca–Au": 3.29}, "neighbours": {"Ca": "8 Au at 3.29 Å and 8 Ga at 3.57 Å", "Au1": "8 Ga at 2.63 Å [cube]", "Au2": "4 Ga at 2.60 Å, 1 Au at 2.72 Å and 4 Ca at 3.29 Å", "Ga": "4 Au (2 at 2.60 and 2 at 2.63 Å), 5 Ga (4 at 3.00 and 1 at 3.11 Å) and 2 Ca at 3.57 Å"}, "lowest_mixture_of_other_formulas": [{"formula": "CaAu2Ga2", "space_group": "P4/nmm", "share_of_atoms": 0.625, "formation_energy_eV_per_atom": -0.605, "structure_is_by_analogy": true}, {"formula": "AuGa2", "space_group": "Fm-3m", "share_of_atoms": 0.375, "formation_energy_eV_per_atom": -0.225, "structure_is_from": "the Materials Project"}], "energy_above_that_mixture_meV_per_atom": 9}, "notes_on_the_results": {"notes": ["The relaxed crystal is itself among the listed phases, one from Alexandria.", "No lower state came from starting with parallel spins."]}, "run_times": {"relaxation_and_ground_state": ["The learned potential PET-MAD, first guess at the structure, which DFT may not use (8 atoms): 11 s on 4 vCPUs (AMD EPYC).", "Our DFT code, r²SCAN single point, 5 runs (8 atoms): from 8 s (64 k-points, spin-polarised) to 18 s (512 k-points) on 4 vCPUs (AMD EPYC), summing to 63 s.", "Our DFT code, r²SCAN relaxation (8 atoms, 216 k-points, 4 steps): 15 s on 4 vCPUs (AMD EPYC).", "Our DFT code, r²SCAN relaxation (8 atoms, 512 k-points, 4 steps): 12 s on 16 vCPUs (AMD EPYC).", "Our DFT code, r²SCAN single point with band energies (8 atoms, 294 k-points, bands at 144 k-points): 19 s on 4 vCPUs (AMD EPYC).", "Our DFT code, r²SCAN single point with density of states (8 atoms, 128 k-points, 1,024-point k-mesh for the density of states): 20 s on 4 vCPUs (AMD EPYC).", "Our DFT code, r²SCAN+SOC single point with density of states (8 atoms, 128 k-points, 1,024-point k-mesh for the density of states): 23 s on 16 vCPUs (AMD EPYC).", "Together these used 18 vCPU-minutes."]}}